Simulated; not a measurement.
{"formula": "CuWO3F2", "space_group": "P2_1/m", "property": "altermagnetism and spin splitting", "method": {"name": "r²SCAN", "program": "dft", "known_error": "Its classing of a given order agreed with a second analysis for all 137 antiferromagnets in our tests, so it is as sure as the calculated order and structure."}, "notes": ["The values leave out spin–orbit coupling.", "The remaining notes are on the crystal's structure and ground state.", "r²SCAN can choose the wrong magnetic order, or give one to a crystal that really has none."], "caution": "The crystal's structure or ground state is in some doubt; see the notes after the results.", "structure": {"cell": {"a": 3.69, "b": 9.606, "c": 5.219, "beta": 106.03}, "sites": [["Cu", "2a", 0, 0, 0], ["W", "2e", 0.2136, 0.25, 0.5305], ["O", "2e", 0.7441, 0.25, 0.6144], ["O", "4f", 0.1244, 0.1094, 0.3081], ["F", "4f", 0.3414, 0.1105, 0.8558]], "relaxed_in": "r²SCAN", "starting_structure": "a calculated one from the Materials Project"}, "values": {"is_altermagnet": false, "largest_spin_moment_within_a_sphere_μB": 0.74, "best_other_order_less_best_altermagnet_meV_per_magnetic_atom": -1.0}, "ground_state": {"method": "r²SCAN", "program": "dft", "energy_above_hull_meV_per_atom": 0, "magnetic_order": "antiferromagnetic"}, "notes_on_the_results": {"notes": ["In the calculated order, spins are parallel out to 4.80 Å, and opposed in all of the Cu–Cu pairs at 5.22 Å and in all at 5.50 Å. The real crystal's pattern can be another.", "It isn't an altermagnet, since a translation takes one spin's atoms to the other's, which makes the two spins' bands the same at every k-point. Of the orders that were searched, the best altermagnet lies 1 meV per Cu higher. That compares the best order of each sort on the structure and k-points of the search's rougher runs, and so leaves out what each gains by relaxing.", "The remaining notes are on the crystal's structure and ground state.", "Without a U, the gap in r²SCAN of a compound with moments on an open d shell can be several times too narrow."]}}